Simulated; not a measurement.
{"formula": "MgAs2Te4", "space_group": "R-3m", "property": "refractive index and optical absorption", "method": {"name": "r²SCAN+rVV10 by independent particles, moved to HSE06's gap, without excitons, local fields, phonons or spin–orbit coupling", "program": "dft", "known_error": "In our tests on 54 crystals with direct gaps over 1.2 eV, it missed the refractive index measured below the gap by 3% on average, while Abbe numbers were about a quarter too high, and absorption near the edge was often only half the measured."}, "notes": ["Local fields would lower the index and the absorption most for light polarised perpendicular to its layers. In our tests on four layered semiconductors, that index less the one within the layers was 0.2 to 0.6 too high, so a large birefringence may be half the real one, and a small one many times too small or of the wrong sign. If p, d or f levels of Te form a band edge, spin–orbit coupling mixes them, which can brighten a weak or forbidden transition, though not one that parity forbids.", "The onsets share the error of HSE06's gap. In our tests on 150 semiconductors to which it gave 1 to 4 eV, HSE06 missed the measured gap by 0.3 eV on average, and was up to about 1 eV too narrow in ionic ones.", "The remaining notes are on the crystal's structure and ground state.", "Without spin–orbit coupling, a narrow gap in r²SCAN+rVV10 of a compound of Sb, Te, Hg or Tl can be too wide as well as too narrow."], "caution": "Some of these results are doubtful; see the notes after them.", "values": {"refractive_index_at_long_wavelengths": 4.87, "electronic_permittivity": 23.7, "refractive_index_at_589_nm": 5.79, "refractive_index_at_589_nm_by_polarisation": {"across c": 5.61, "along c": 6.18}, "birefringence_at_long_wavelengths": 0.469, "birefringence_at_589_nm": 0.575, "abbe_number": null, "onset_of_direct_absorption_at_1_per_μm_eV": 1.18, "onset_above_band_gap_eV": 0.18, "onset_of_direct_absorption_at_10_per_μm_eV": 1.44, "direct_absorption_at_589_nm_per_μm": 72, "efficiency_of_an_ideal_solar_cell_0.5_μm_thick_by_direct_absorption_percent": 26.6}, "structure": {"cell": {"a": 4.106, "c": 40.143}, "sites": [["Mg", "3a", 0, 0, 0], ["As", "6c", 0, 0, 0.423], ["Te", "6c", 0, 0, 0.1276], ["Te", "6c", 0, 0, 0.2904]], "relaxed_in": "r²SCAN+rVV10", "starting_structure": "a calculated one from the Alexandria database"}, "ground_state": {"method": "r²SCAN+rVV10", "program": "dft", "energy_above_hull_meV_per_atom": 55, "magnetic_order": "none"}, "notes_on_the_results": {"notes": ["Every transition is moved up by 0.24 eV, which makes the least direct gap 1.12 eV, as in HSE06. The band gap in HSE06 is 1.00 eV, and without phonons nothing is absorbed between the two.", "The transition across r²SCAN+rVV10's least direct gap, at Γ, is weak: its Kane energy 2|p|²/m is 0.48 eV, as a mean over polarisations (0.00 across c and 1.4 along c). The first transition at that point whose mean Kane energy is 1 eV or more lies 0.44 eV higher.", "The polarisations' onsets lie close together: their spread, from where one reaches 1 per μm to where all do, is 0.03 eV.", "Up to 8 eV, the mean ε₂, smoothed, has peaks of 48 at 2.7 eV and 4.3 at 6.1 eV.", "Light of 589 nm lies above the direct gap, so the index there is the real part of a complex one, which we haven't tested and which can change fast with the wavelength. The mean index doesn't rise from 656 nm to 486, where it is 6.33 and 5.93, so it has no Abbe number.", "Sunlight (AM1.5G) offers 48.3 mA/cm² above the band gap of 1.00 eV, of which a film 500 nm thick on a mirror, with no reflection at its front, absorbs 41.1 by direct transitions. With only the radiative loss of a perfect absorber with that gap, a film's efficiency would be 26.6%.", "Spin–orbit coupling, which is left out, narrows the least direct gap by 0.19 eV, and may move the onsets by as much."]}, "run_times": {"this_property": ["HSE06 single point with band energies (7 atoms, 100 k-points, bands at 7 k-points): 31 s on 16 vCPUs (AMD EPYC).", "r²SCAN+rVV10 single point with independent-particle optics, 2 runs (7 atoms, 196 k-points): 21 s (1 k-point for the optics, 12 empty bands) and 4.4 min (36 empty bands) on 4 vCPUs (AMD EPYC).", "Together these used 27 vCPU-minutes."]}}